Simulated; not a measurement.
{"formula": "V3Sb2S6", "space_group": "P6_3/mcm", "property": "magnetic moments under pressure", "method": {"name": "r²SCAN, from cells of slightly less and more volume with the shape and atoms relaxed, at 0 K", "program": "dft", "known_error": "In our tests of r²SCAN on three strongly magnetic metals, the net moment's fall with pressure was within 12% of the measured one in two of them, but three times too small in YFe₂, and in 29 crystals whose d ln m/d ln V was 1 or more, another meta-GGA found no magnetic order in half, and typically differed by a factor of two in the rest."}, "notes": ["The values leave out spin–orbit coupling.", "The remaining notes are on the crystal's structure and ground state.", "Without a U, r²SCAN can turn an insulating sulfide or selenide with moments into a metal, as r²SCAN did GaV₄S₈ in our tests, though most such metals had no gap in HSE06 either."], "caution": "The crystal's structure or ground state is in some doubt; see the notes after the results.", "structure": {"cell": {"a": 5.562, "c": 16.601}, "sites": [["Sb", "4d", "1/3", "2/3", 0], ["V", "6g", 0.3216, 0, 0.25], ["S", "4e", 0, 0, 0.1594], ["S", "8h", "1/3", "2/3", 0.1648]], "relaxed_in": "r²SCAN", "starting_structure": "a guess, made by putting other elements into a known structure and scaling its cell"}, "values": {"log_moment_slope_with_log_volume": 10.6, "hydrostatic_bulk_modulus_GPa": 54.2}, "ground_state": {"method": "r²SCAN", "program": "dft", "energy_above_hull_meV_per_atom": 72, "magnetic_order": "antiferromagnetic"}, "notes_on_the_results": {"notes": ["With 2% less and more volume (steps of 0.02 in ln V), and the shape and atoms relaxed, in the same magnetic order, the pressure changes by +1.17 and −1.00 GPa, which is a bulk modulus of 54.2 GPa. Each 1% of volume changes a by 0.38% and c by 0.24%.", "The integral of the spin density's size, which is 0.27 μB per atom, changes by −21.06% when squeezed and by +21.52% when stretched, so d ln m/d ln V is 10.64.", "The remaining notes are on the crystal's structure and ground state.", "DFT often gives a metal weak moments that the real one lacks, so this one's may not be real.", "In its magnetic order, a distortion shifts atoms by up to 0.03 Å, which is averaged out in the structure that is given."]}, "run_times": {"this_property": ["r²SCAN relaxation in a fixed cell, 6 runs (44 atoms, 135 k-points, spin-polarised): from 1.8 min (4 steps) to 3.8 min (5 steps) on 16 vCPUs (AMD EPYC), summing to 17 min."]}}